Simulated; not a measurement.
{"formula": "PdSeO3", "space_group": "C2/m", "property": "point defect", "of": {"defect": "interstitial Pd"}, "method": {"name": "r²SCAN+rVV10 supercell at one k-point, searched from several starting structures in PBEsol, corrected for its size, and set against HSE06's band edges", "program": "VASP 6.6.1, with our DFT code for the band edges and the permittivity, and pydefect 0.10.1 for the correction", "known_error": "This sort of defect wasn't checked systematically, but donors' levels deeper than 0.1 eV were 0.4 eV from measured ones on average, and anion vacancies' 0.6 eV; formation energies were 0.5 eV off for Schottky and Frenkel pairs, nearly all in halides, and a like calculation of neutral oxygen vacancies was 0.8 eV off."}, "notes": ["Charges from +4 to −2 were calculated, in a supercell of 50 atoms whose images lie 9.7 Å apart. There, at one mean-value k-point, away from Γ, VASP relaxed 16 defect structures with PBEsol, and then, with r²SCAN+rVV10, the best at each charge that the defect held. A relaxation stops, often at its first step in the second functional, once it is predicted to gain under 4 meV more in the first or 8 meV in the second, and that gain is counted. One that runs out of steps may have up to 50 meV left. The size correction (after Kumagai and Oba) uses a static permittivity of 5.1 to 7.6 by axis.", "By these energies the crystal can't form from O₂ at 1000 K and 1 bar (−1.10 eV for O), so, of the growths that its competing phases allow, the one that needs the least of that gas is taken, whether or not it is the best. These energies put the crystal 7 meV per atom above its competing phases of other formulas, which is within the functional's error, so it is taken as level with them, which narrows the chemical potentials' range or fixes them. From its element at 0 K, whatever else that would form, it costs 0.30 eV less."], "caution": "Some of these results are doubtful; see the notes after them.", "values": {"host_band_gap_eV": 2.19, "stable_charges": [2, 1, 0], "transition_levels": [{"charges": "+2/+1", "above_valence_band_eV": 0.01, "below_conduction_band_eV": 2.19}, {"charges": "+1/0", "above_valence_band_eV": 1.06, "below_conduction_band_eV": 1.13}], "formation_energy_with_fermi_level_at_valence_band_top_eV": {"+2": 0.89, "+1": 0.9, "0": 1.96, "-1": 4.45}, "formation_energy_with_fermi_level_in_mid_gap_eV": 1.96, "growth_for_these_energies": {"chemical_potentials_from_elements_at_0_K_eV": {"Pd": -0.3}, "in_equilibrium_with": ["the phases into which the crystal would decompose, in its place", "solid PdO from the Materials Project", "solid PdSe₂O₅ from the Materials Project", "solid PdSe from the Materials Project"]}, "unpaired_electrons": {"+2": 0, "+1": 1, "0": 0}, "capture_of_a_carrier": {"charge_before": 1, "captures": "electron", "zero_phonon_line_eV": 1.13, "relaxation_energy_eV": 0.38, "mean_phonon_energy_meV": 31, "huang_rhys_factor": 12.5, "classical_barrier_to_nonradiative_capture_eV": 0.36, "emission_peak_if_radiative_eV": 0.75, "emission_width_at_300_K_eV": 0.35}}, "structure": {"cell": {"a": 6.582, "b": 7.082, "c": 7.017, "beta": 117.35}, "sites": [["Pd", "4e", 0.25, 0.25, 0], ["Se", "4i", 0.1691, 0, 0.3556], ["O", "4i", 0.1136, 0, 0.8655], ["O", "8j", 0.2244, 0.3083, 0.7096]], "relaxed_in": "r²SCAN+rVV10", "starting_structure": "a calculated one from the Materials Project"}, "ground_state": {"method": "r²SCAN+rVV10", "program": "our DFT code", "energy_above_hull_meV_per_atom": 7, "magnetic_order": "none"}, "notes_on_the_results": {"notes": ["Aligned by the mean electrostatic potential, HSE06's valence-band top lies 0.85 eV below r²SCAN+rVV10's, and its conduction-band bottom 0.64 eV above r²SCAN+rVV10's, whose gap is 0.70 eV with the supercell's settings. Unless it is said below, a deep level stays put while those edges move, so its depth changes by that edge's shift.", "No negative state was found to be stable in the gap (though the crossing (0/−1) lies only 0.30 eV inside the conduction band).", "At a charge of +2, it has 6 O at 2.46 to 2.98 Å and 4 Pd at 2.55 Å. At a charge of +1, with one unpaired electron and 68% of the atoms' spin on one Pd, it has 4 O at 2.21 to 2.69 Å, 1 Se at 2.60 Å and 1 Pd at 2.68 Å. At a charge of 0, it has 1 Se at 2.34 Å, 5 O at 2.49 to 2.71 Å and 2 Pd at 2.85 Å.", "At a charge of +1 the defect can capture an electron from the conduction-band bottom, which frees 1.13 eV. The atoms then move, by 3.6 amu^½ Å in mass-weighted distance, and give 0.38 eV to phonons, so the emission peaks at 0.75 eV. Of that relaxation, 0.08 eV is the correction for the cell's size, mostly for the ions' polarisation beyond it. The motion and its forces are only those within the cell. By the forces that set off that motion, the phonons' mean energy is 31 meV, and so the Huang–Rhys factor is 12. That makes the band 0.26 eV wide at half its height in the cold, and 0.35 eV at 300 K. The two states' parabolas cross 0.36 eV up, which is the classical barrier to capture without light. Any error in HSE06's gap passes into these energies. Stiff modes rule the phonons' mean energy, so the Huang–Rhys factor is a lower bound. In our tests in GaN, this method's emission peaks were 0.15 to 0.9 eV too low.", "Where Pd has a partly filled d or f shell, its levels are less sure, since r²SCAN misplaces such a shell. That near the valence-band top, and at so high a charge, (+2/+1) may not lie in the gap at all, given the error of the correction for the cell's size.", "With the Fermi level at the valence-band top, the formation energy is 7.46 eV at a charge of −2. By these runs that charge is never stable, and in a larger cell the defect may not keep it.", "At a charge of −1, where it isn't stable, the last carriers may be the band's own, which only so small a cell holds near the defect. The size correction reaches 1.6 eV, so the energy at a charge of +2 is less sure. The level (+2/+1) lies inside r²SCAN's own valence band, and would leave the gap if it moved with that edge to HSE06's. Each charge's spin was chosen at a k-point that splits degenerate levels, and in PBEsol unless another came close there, so a higher one may be the true one. Only its likeliest places were calculated, so a lower one may have been missed. Only the nearest neighbours are listed, so longer bonds may be left out.", "The remaining notes are on the crystal's structure and ground state.", "In our tests on compounds of Rh, Ir, Pd, Pt or Au with oxygen or a halogen, so narrow a gap in r²SCAN+rVV10 was typically 45 to 65% narrower than HSE06's, which may itself be too wide."]}, "run_times": {"this_property": ["Our DFT code, r²SCAN single point, 2 runs (10 atoms): 7 s (64 k-points) and 10 s (288 k-points) on 4 vCPUs (AMD EPYC).", "Our DFT code, r²SCAN single point with band energies (10 atoms, 144 k-points, bands at 258 k-points): 8 s on 16 vCPUs (AMD EPYC).", "Our DFT code, r²SCAN single point with band energies, 2 runs (10 atoms, 144 k-points): 7 s (bands at 22 k-points) and 11 s (bands at 4 k-points) on 4 vCPUs.", "Our DFT code, HSE06 single point with band energies (10 atoms, 128 k-points, bands at 2 k-points): 52 s on 16 vCPUs (AMD EPYC).", "Our DFT code, r²SCAN DFPT Γ-point phonons, permittivity and Born charges with their ground state (10 atoms, 288 k-points, further k-points of its own for the field's response): 3.7 min on 16 vCPUs (Intel Xeon).", "pydefect, finite-size charge corrections, 18 runs: 2 to 3 s each on 4 vCPUs (AMD EPYC), summing to 39 s.", "Its runs, timed or not, include those on the perfect crystal, and any on an element, but not those behind its hull of competing phases."]}}